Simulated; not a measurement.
{"formula": "La3Ni3Sn", "space_group": "P6_3/m", "property": "electric field gradients and quadrupole couplings", "method": {"name": "r²SCAN", "program": "our DFT code", "known_error": "In our tests on 74 crystals, 83 quadrupole couplings of various elements lay typically 10% from the measured ones, and within 25% four times in five, though small ones can be far off."}, "notes": ["The gradients are for atoms at rest. Vzz is the tensor's principal value of largest size. A coupling is the size of eQVzz/h, for the isotope's tabulated quadrupole moment Q (Stone, IAEA, INDC(NDS)-0833, 2021).", "Spin–orbit coupling is left out, which can move the gradients at and beside Sn. In our tests it moved some heavy elements' by next to nothing, and Bi's in Bi₂Se₃ by over half.", "The gradient at Ni is less sure than the known error says. In our repeats of gradients over 0.3 × 10²¹ V/m² that passed our other checks, our DFT code's and VASP's sizes differed by over a quarter at 17 of 48 sites of Ni and 12 of 44 of Ir, against 4% of all others."], "caution": "Some of these results are doubtful; see the notes after them.", "structure": {"cell": {"a": 9.812, "c": 4.119}, "sites": [["La", "6h", 0.3684, 0.0577, 0.25], ["Ni", "6h", 0.0171, 0.8662, 0.25], ["Sn", "2c", "1/3", "2/3", 0.25]], "relaxed_in": "r²SCAN", "starting_structure": "a calculated one from the Alexandria database"}, "values": {"sites": {"La": {"Vzz_1e21_V_per_m2": -8.9, "asymmetry": 0.46, "Vzz_axis": "at right angles to c", "isotope": "139La", "quadrupole_coupling_size_MHz": 44.3, "highest_NQR_line_MHz": 9.29}, "Ni": {"Vzz_1e21_V_per_m2": -2.89, "asymmetry": 0.68, "isotope": "61Ni", "quadrupole_coupling_size_MHz": 11.3, "highest_NQR_line_MHz": 6.08}, "Sn": {"Vzz_1e21_V_per_m2": 16.7, "asymmetry": 0.0}}}, "ground_state": {"method": "r²SCAN", "program": "our DFT code", "energy_above_hull_meV_per_atom": 34, "magnetic_order": "none"}, "notes_on_the_results": {"notes": ["At Ni and Sn, a coarser mesh of k-points may change the gradient by up to a quarter, or by 0.04 × 10²¹ V/m² where it is small."]}, "run_times": {"this_property": ["Our DFT code, r²SCAN single point with electric field gradients, 2 runs (14 atoms): 13 s (300 k-points) and 32 s (784 k-points) on 16 vCPUs (AMD EPYC)."]}}